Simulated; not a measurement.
{"formula": "Ti2WP2", "space_group": "P4/mbm", "property": "relaxed structure and formation energy", "method": {"name": "r²SCAN", "program": "our DFT code", "known_error": "On compounds other than oxides and halides in our tests, it missed measured formation enthalpies by 0.06 eV per atom and volumes by 1.6% on average. Its competing phases and elements may have used any of our builds. Put on one zero, their energies agreed within 0.13 meV per atom in nine of ten, but about one magnetic run in fifty ended in another state."}, "notes": ["A learned potential took the relaxation's first steps, and DFT finished it. No distortion of lower symmetry was looked for, except any that an order of spins or orbitals brings, so the crystal may be unstable against one.", "The values with spin–orbit coupling rest on a further run, with no atom moved. All the others leave it out. In our tests on six compounds, our DFT code and VASP differed by 0.01 eV per atom on average in the coupling's effect on the formation energy.", "The hull is built from a list of measured and predicted phases of these elements, in the same method. Most of those were relaxed by a learned potential and then loosely by DFT, which in a few left the potential's cell as it was.", "In our tests the cohesive energies of 22 transition metals missed by 0.4 eV per atom on average, and a compound carries its elements' errors in proportion.", "The states at the Fermi level are averaged over about 0.1 eV.", "The formation energy is relative to ω-Ti (lower in r²SCAN than its usual form), bcc W and black P (measured enthalpies usually start from red P or else from white P, which lies higher).", "Our list of phases has no other structure of this formula, so none was compared."], "values": {"formation_energy_eV_per_atom": -0.922, "energy_above_hull_meV_per_atom": 129, "cohesive_energy_eV_per_atom": 5.74, "band_gap_eV": 0.0, "states_at_fermi_level_per_eV_per_atom": 0.5, "unenhanced_sommerfeld_coefficient_mJ_per_K2_per_mol_of_atoms": 1.17, "density_g_per_cm3": 8.06, "volume_Å3_per_atom": 14.08, "magnetic_order": "none", "formation_energy_with_spin_orbit_eV_per_atom": -0.912, "band_gap_with_spin_orbit_eV": 0.0, "states_at_fermi_level_with_spin_orbit_per_eV_per_atom": 0.51, "dimensions_of_bonding": 3, "is_polar": false, "nearest_neighbours_Å": {"W–P": 2.47, "Ti–P": 2.5}, "neighbours": {"Ti": "6 P (2 at 2.50 and 4 at 2.58 Å), 7 Ti (1 at 2.87, 4 at 3.41 and 2 at 3.44 Å) and 4 W at 2.96 Å [distorted TiP₆ trigonal prism]", "W": "4 P at 2.47 Å, 8 Ti at 2.96 Å and 2 W at 3.44 Å", "P": "2 W at 2.47 Å, 6 Ti (2 at 2.50 and 4 at 2.58 Å) and 1 P at 2.54 Å"}, "lowest_mixture_of_other_formulas": [{"formula": "TiP", "space_group": "P6_3/mmc", "share_of_atoms": 0.8, "formation_energy_eV_per_atom": -1.314, "structure_is_from": "the Materials Project"}, {"formula": "W", "share_of_atoms": 0.2}], "energy_above_that_mixture_meV_per_atom": 129}, "structure": {"cell": {"a": 6.399, "c": 3.437}, "sites": [["Ti", "4g", 0.1587, 0.6587, 0], ["W", "2b", 0, 0, 0.5], ["P", "4h", 0.3595, 0.8595, 0.5]], "relaxed_in": "r²SCAN", "before_relaxation": {"source": "a calculated one from the Alexandria database", "space_group": "P4/mbm", "cell": {"a": 6.434, "c": 3.435}, "sites": [["Ti", "4g", 0.1588, 0.6588, 0], ["W", "2b", 0, 0, 0.5], ["P", "4h", 0.3595, 0.8595, 0.5]]}}, "notes_on_the_results": {"notes": ["Through its 6 P, Ti shares faces with 3 Ti, edges with 6 Ti and 4 W, and corners with 8 Ti (Ti–P–Ti 145°) and 4 W. Through its 4 P, W shares edges with 8 Ti, and corners with 8 Ti and 4 W (W–P–W 133°).", "No lower state came from starting with parallel or opposed spins."]}, "run_times": {"relaxation_and_ground_state": ["The learned potential PET-MAD, first guess at the structure, which DFT may not use (10 atoms): 17 s on 4 vCPUs (AMD EPYC).", "Our DFT code, r²SCAN single point, 10 runs: from 5 s (10 atoms, 72 k-points, spin-polarised) to 47 s (10 atoms, 216 k-points, spin-polarised, light settings) on 4 vCPUs, summing to 3.3 min.", "Our DFT code, r²SCAN single point (20 atoms, 108 k-points, spin-polarised, light settings): 29 s on 16 vCPUs (Intel Xeon).", "Our DFT code, r²SCAN relaxation (10 atoms, 252 k-points, 5 steps): 10 s on 4 vCPUs (AMD EPYC).", "Our DFT code, r²SCAN relaxation (10 atoms, 648 k-points, 4 steps): 7 s on 16 vCPUs (AMD EPYC).", "Our DFT code, r²SCAN single point with band energies (10 atoms, 300 k-points, bands at 156 k-points): 7 s on 16 vCPUs (Intel Xeon).", "Our DFT code, r²SCAN single point with density of states (10 atoms, 225 k-points, 1,800-point k-mesh for the density of states): 9 s on 16 vCPUs (AMD EPYC).", "Our DFT code, r²SCAN+SOC single point with density of states (10 atoms, 225 k-points, 1,800-point k-mesh for the density of states): 29 s on 16 vCPUs (Intel Xeon).", "Together these used 37 vCPU-minutes."]}}